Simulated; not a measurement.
{"formula": "Fe2NiPd", "space_group": "P4/mmm", "property": "magnetic ground state among collinear orders", "method": {"name": "r²SCAN", "program": "dft", "known_error": "On metals of V to Ni other than oxides and halides in our tests, it told rightly whether a magnet has a net moment or is an antiferromagnet in 82 of 96, made strong magnets' net moments 14% too large on average, and gave moments to 13 of 22 that have no magnetic order. Its competing phases and elements may have used any of our builds. Put on one zero, their energies agreed within 0.13 meV per atom in nine of ten, but about one magnetic run in fifty ended in another state."}, "notes": ["The moments are spins alone, and a site's is that within a sphere whose radius is about 0.4 of its atom's shortest bond.", "Moments that are too large can reverse the polarisation's sign, as they do in iron.", "r²SCAN puts the magnetic metals Cr, Fe and Co too low in energy beside many of their compounds, so one that has been made can seem unstable, most of all where that element is among its competing phases.", "In our tests r²SCAN made most magnetic metals' net moments too large, a few by over half. A weak moment can be several times too large, and even a large one may not be real."], "caution": "Some of these results are doubtful; see the notes after them.", "values": {"magnetic_order": "ferromagnetic", "kind_of_order_is_decided_in_this_method": true, "net_moment_μB_per_formula_unit": 7.06, "magnetisation_T": 1.65, "site_moments_μB": {"Fe": 3.1, "Ni": 0.86, "Pd": 0.33}, "spin_polarisation_at_fermi_level_percent": -57, "list_of_orders": [{"order": "parallel spins", "energy_meV_per_magnetic_atom": 0}, {"order": "spins opposed in none of the Fe–Fe pairs at 2.63 Å, none at 3.37 Å and all at 3.86 Å", "energy_meV_per_magnetic_atom": 12.5}, {"order": "spins opposed in none of the Fe–Fe pairs at 2.63 Å, all at 3.37 Å and none at 3.86 Å", "energy_meV_per_magnetic_atom": 98}, {"order": "spins opposed in none of the Fe–Fe pairs at 2.63 Å, all at 3.37 Å and all at 3.86 Å", "energy_meV_per_magnetic_atom": 130}, {"order": "spins opposed in all of the Fe–Fe pairs at 2.63 Å, all at 3.37 Å and all at 3.86 Å", "energy_meV_per_magnetic_atom": 190}]}, "structure": {"cell": {"a": 2.624, "c": 7.236}, "sites": [["Fe", "2g", 0, 0, 0.2329], ["Ni", "1c", 0.5, 0.5, 0], ["Pd", "1d", 0.5, 0.5, 0.5]], "relaxed_in": "r²SCAN", "starting_structure": "a calculated one from the Alexandria database"}, "ground_state": {"method": "r²SCAN", "program": "dft", "energy_above_hull_meV_per_atom": 28}, "notes_on_the_results": {"notes": ["By their coarse meshes of k-points, the list's energies can be several meV off.", "The polarisation is averaged over about 0.1 eV, and is negative since it favours the minority spin.", "This is the lowest state found from 14 collinear starts. The list's distances and energies, per Fe or Ni atom, are from rougher runs with fewer k-points, on the structure relaxed from parallel spins. With the two compared states relaxed and with the full k-points, the best other state lies 15.9 meV per Fe or Ni atom higher. The best other state turns over less often than the simplest orders do, as with two layers up and two down, or unevenly, as with one spin in four. Against parallel spins, the lowest of the simplest lies at +129 meV per Fe or Ni atom with the full k-points. The list leaves out further states, from +159 up."]}}